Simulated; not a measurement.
{"formula": "Cs2ZnFe(CN)6", "space_group": "Fm-3m", "property": "refractive index and optical absorption", "method": {"name": "r²SCAN by independent particles, moved to HSE06's gap, without excitons, local fields, phonons or spin–orbit coupling", "program": "dft"}, "notes": ["The onsets share the error of HSE06's gap. In our tests on eight compounds of Cr, Fe, Co or Ni without moments, HSE06's gap was always wider than the measured one, by 0.5 to 2.3 eV, about as much as it lay above plain r²SCAN's.", "The remaining notes are on the crystal's structure and ground state.", "The gap in r²SCAN is typically 20 to 30% too narrow, by our tests."], "caution": "Some of these results are doubtful; see the notes after them.", "structure": {"cell": {"a": 10.349}, "sites": [["Cs", "8c", 0.25, 0.25, 0.25], ["Zn", "4a", 0, 0, 0], ["Fe", "4b", 0.5, 0.5, 0.5], ["C", "24e", 0.3185, 0, 0], ["N", "24e", 0.2056, 0, 0]], "relaxed_in": "r²SCAN", "starting_structure": "a calculated one from the Materials Project"}, "values": {"refractive_index_at_long_wavelengths": 1.75, "electronic_permittivity": 3.06, "refractive_index_at_589_nm": 1.78, "abbe_number": 41, "onset_of_direct_absorption_at_1_per_μm_eV": 6.16, "onset_above_band_gap_eV": 0.21, "onset_of_direct_absorption_at_10_per_μm_eV": 6.36, "direct_absorption_at_589_nm_per_μm": 0, "efficiency_of_an_ideal_solar_cell_0.5_μm_thick_by_direct_absorption_percent": 0.0}, "ground_state": {"method": "r²SCAN", "program": "dft", "energy_above_hull_meV_per_atom": 11, "magnetic_order": "none"}, "notes_on_the_results": {"notes": ["The shift to HSE06's gap, of 1.42 eV, is probably set by d or f levels. It would then be false for the other transitions, and this spectrum far from the real one.", "Every transition is moved up by 1.42 eV, which makes the least direct gap 6.16 eV, as in HSE06. The band gap in HSE06 is 5.95 eV, and without phonons nothing is absorbed between the two.", "The transition across r²SCAN's least direct gap, at X, is forbidden or nearly so: its Kane energy 2|p|²/m is under 0.01 eV. The first transition at that point whose mean Kane energy is 1 eV or more lies 0.50 eV higher.", "Up to 13 eV, the mean ε₂, smoothed by 0.1 eV, has peaks of 4.1 at 6.7 eV, 3.9 at 7.9 eV and 6.5 at 9.4 eV.", "If this gap lies between the filled and the empty d levels of Fe, HSE06 may overstate it, since in pyrite it sets such levels over 1 eV farther apart than GW does (Zhang and Jiang, 2021, Front. Chem. 9, 747972). The onsets would then be too high, and the index too low."], "on_the_method": {"known_error": "In our test on pyrite, in which so large a shift was set by d levels, this method put the edge of absorption over 1 eV too high."}}, "run_times": {"this_property": ["HSE06 single point with band energies (16 atoms, 3×3×3 k-mesh, bands at 3 k-points): 7 s on 16 vCPUs (AMD EPYC).", "r²SCAN single point with independent-particle optics (16 atoms, 4×4×4 k-mesh, 111 bands, k·p interpolation between the k-points): 33 s on 4 vCPUs (Intel Xeon).", "r²SCAN single point with independent-particle optics (16 atoms, 4×4×4 k-mesh, 1 k-point for the optics, 39 empty bands): 15 s on 4 vCPUs (Intel Xeon).", "Together these used 5.1 vCPU-minutes."]}}